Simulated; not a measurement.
{"subject": "Diffusion of one Au adatom on two layers of pseudomorphic Au on Ru(0001)", "series": ["Adatoms on two layers of pseudomorphic Au on Ru(0001), in which the adatom changes", "Au adatoms on Ru(0001), with a pseudomorphic cap beneath them, in which the cap changes"], "substrate": "The cell has Au₃₂Ru₄₈ and one adatom, in 10.79 × 10.79 Å at 60°, and is 24.0 Å high. It was cut from the hcp crystal (a = 2.697 Å in r²SCAN+rVV10, and r²SCAN+rVV10's c/a of 1.577), with close-packed rows along x, and its lowest 32 atoms are held. The added element's arrangement is a chosen model, begun on the sites that continue the metal's own stacking, and wasn't compared with others, such as mixed, clustered or misfitted ones. The clean slab was relaxed in each semilocal method, also from one random shake, which found nothing lower by over 0.02 eV. No other reconstruction was tried, whatever the real face does.", "method": {"r²SCAN+rVV10": "Plane-wave PAW in the DFT code, with a cutoff of 450 eV (the middle of a smooth one), 3 × 3 k-points centred on Γ, Gaussian smearing of 0.15 eV extrapolated to zero, and a dipole correction. Sites and saddles were run without spin, unless a test of each found a lower magnetic state. Each site and saddle is converged to 0.03 eV/Å on DFT's own forces, and each saddle's DFT curvature along its path is negative or nearly zero, unless a doubt says otherwise. Forces had an SCF tolerance of 1e-6 eV an atom, which is looser than the default. Each energy had the default, and the program's search for lower electronic states.", "PBEsol": "Converged in the same way at its own lattice constant (-0.2%), with a cutoff of 420 eV. Its points began at r²SCAN+rVV10's, and it had no search of its own for other sites or paths.", "RPBE": "Converged in the same way at its own lattice constant (+1.4%), with a cutoff of 420 eV. r²SCAN+rVV10's points didn't give its barriers, so it had a search of its own, from those paths.", "search": "The learned potential PET-MAD-S v1.6.0, corrected to this case's 23 r²SCAN+rVV10 points, proposed the structures. From 6 unlike places it found 4 sites and traced 5 paths between sites, and 3 exchanges with one surface atom, of which DFT followed the lowest if it came within about 0.6 eV of the hops. Every energy here is DFT's, but which sites a saddle joins, and the stability of each point in other directions, rest on that corrected potential. An exchange that DFT didn't follow can still end far below the adatom's lowest site.", "left_out": "The energies have no zero-point or thermal part, and no spin–orbit coupling. The cell is neutral, and the surface has no defects but those named."}, "known_errors": ["No measurement on a strained, capped, alloyed or partly covered metal was compared. Against 87 measured barriers on flat faces, mostly of metals, r²SCAN+rVV10's median error is 26% (0.08 eV), more often too high than too low, which misses our mark of 20%. Between cases that share an adatom or a substrate and differ by over 0.1 eV, it has the right order in 169 of 186 pairs, with a mean error of 47% of the mean difference. The measurements have errors too, and those of different laboratories sometimes differ severalfold. On the 67 that all three have, the median errors are 25% in r²SCAN+rVV10, 26% in PBEsol and 19% in RPBE.", "Against 26 measured adsorption energies of metal atoms, nearly all on metals, r²SCAN+rVV10's median error is 26% (0.53 eV; always guessing the measured median gives 15%), and it binds too strongly in 21. That misses our mark of 10%.", "A harder search from other starts, begun on another potential, was made for 24 random cases of this sort. It changed none of 31 barriers by over 0.03 eV, and 2 more had a value in only one of the searches. Rearranged structures are only met by chance, and it met one over 0.1 eV below the usual search's lowest in 1 of those cases. In one its lowest site was 1.6 eV (20%) higher.", "In 15 random cases on flat metals, two more layers with a finer k-mesh and more vacuum changed barriers by a mean of 0.01 eV (2% of their mean size) and at most 0.03 eV, and adsorption energies by a mean of 0.04 eV (1% or less of their mean size) and at most 0.14 eV. In 1 case the larger cell gave no barrier. In one more the two cells' lowest sites were unlike structures, 2.8 eV apart.", "In 11 random cases on flat metals, a wider cell changed barriers by a mean of 0.01 eV (3% of their mean size) and at most 0.07 eV, and adsorption energies by a mean of 0.04 eV (1% of their mean size) and at most 0.11 eV. In one more the two cells' lowest sites were unlike structures, 1.1 eV apart."], "meanings": "An adsorption energy is from the clean slab and the free atom, and is negative where the atom binds. A barrier for hopping is the highest saddle on the lowest route that was found from the adatom's lowest site to a copy of it, less that site's energy. A structure counts as rearranged, and not as a site, if an atom of the slab has left its place, or if the adatom lies over 2 Å below where it would touch the slab from above (by covalent radii).", "doubts": ["Some of these results are doubtful; see the notes after them."], "energies_eV": {"barrier for hopping, in the easiest direction": {"r²SCAN+rVV10": 0.086, "PBEsol": 0.057, "RPBE": 0.144}, "adsorption energy": {"r²SCAN+rVV10": -2.634, "PBEsol": -2.498, "RPBE": -1.911}}, "agreement_between_methods": ["The barrier for hopping spans 0.087 eV among these 3 methods, or 91% of their mean size.", "The adsorption energy spans 0.723 eV among these 3 methods, or 31% of their mean size.", "They agree on the sign of each energy that more than one of them gives."], "rates_per_second": {"about": "At 25, 100, 250 and 400 °C, for crossing one copy of that saddle from the site that its barrier counts from, by transition-state theory with no tunnelling or recrossing. The prefactors haven't been checked against measurements, and an error of 0.1 eV in a barrier changes a rate 49-fold at 25 °C and 5.6-fold at 400 °C.", "hopping, in the easiest direction": {"prefactor": "6.2e12, 7.8e12, 1.1e13, 1.4e13 (assumed to be kT/h, so these rates may be tenfold off or more)", "note": "The barrier is under 3 kT from 25 °C in PBEsol, and from 100 °C in r²SCAN+rVV10, and from 400 °C in RPBE. The motion is then no longer by separate hops, and the rate is only a scale.", "r²SCAN+rVV10": "2.2e11, 5.4e11, 1.6e12, 3.2e12", "PBEsol": "6.8e11, 1.3e12, 3.1e12, 5.3e12", "RPBE": "2.3e10, 8.8e10, 4.5e11, 1.2e12", "fastest_over_slowest": "30, 15, 6.9, 4.5"}}, "routes_in_r²SCAN+rVV10": {"barrier for hopping, in the easiest direction": "Routes of this height span the whole plane. On the corrected potential one of them has 4 moves, of 0.8, 0.8, 0.8 and 0.7 Å, and advances by (1.4, -2.3) Å."}, "sites_and_saddles_in_r²SCAN+rVV10": {"lowest site": {"place": "a bridge", "nearest_neighbours_A": "2 Au at 2.72, 2 Au at 2.82", "height_over_the_clean_slab's_outermost_atom_A": 2.09, "most_displaced_atom_of_the_slab": "Au, by 0.49 Å", "adatom's_Bader_charge_e": -0.02, "adatom's_Hirshfeld_moment_muB": 0.0, "change_in_the_work_function_eV": -0.3, "atoms_around_the_adatom_A": "Au 0.00 0.00 0.00; Au 1.36 0.00 -2.36; Au -1.36 0.00 -2.36; Au 0.00 2.31 -1.60; Au 0.00 -2.32 -1.60; Au -2.69 -2.35 -2.09; Au 2.69 -2.35 -2.09; Au -2.69 2.34 -2.11; Au 2.69 2.34 -2.12"}, "saddle of the hop": {"energy_over_the_lowest_site_eV": 0.086, "place": "an hcp hollow (above an atom of the second layer)", "nearest_neighbours_A": "1 Au at 2.72, 1 Au at 2.73, 1 Au at 2.74", "height_over_the_clean_slab's_outermost_atom_A": 2.1, "most_displaced_atom_of_the_slab": "Au, by 0.16 Å", "adatom's_Bader_charge_e": -0.03, "adatom's_Hirshfeld_moment_muB": 0.0, "change_in_the_work_function_eV": -0.31, "adatom's_rough_share_of_the_motion_along_the_path": 0.4, "atoms_around_the_adatom_A": "Au 0.00 0.00 0.00; Au 1.32 0.73 -2.26; Au -1.42 0.73 -2.22; Au -0.05 -1.64 -2.19; Au -0.05 3.06 -2.07; Au 2.65 -1.62 -2.08; Au -2.76 -1.62 -2.10"}}, "in_the_other_searches": {"RPBE": {"lowest site": {"nearest_neighbours_A": "1 Au at 2.65, 5 Au at 3.00, 1 Au at 3.01", "size_of_the_adatom's_moment_muB": 0.0}, "saddle of the easiest hop": {"nearest_neighbours_A": "2 Au at 2.80, 1 Au at 2.83, 1 Au at 2.85", "size_of_the_adatom's_moment_muB": 0.0}}}, "clean_surface": {"work_function_eV": {"r²SCAN+rVV10": 5.34, "PBEsol": 5.36, "RPBE": 5.12}, "top_layer's_d_band_centre_from_the_Fermi_level_eV": {"r²SCAN+rVV10": {"Au": -3.93}}}, "free_atom": {"moment_muB": {"r²SCAN+rVV10": 1.0, "PBEsol": 1.0, "RPBE": 1.0}}, "notes_on_the_results": {"doubts": ["The search met a structure in which the atom has gone beneath the surface, or displaced or reacted with its atoms, and which is 0.03 eV lower in RPBE. So any barriers are those of a metastable adatom, and the barrier to that structure, which wasn't calculated, may be lower."]}, "run_times": ["r²SCAN+rVV10 relaxation of a bulk metal in the DFT code (2 atoms): 12 s on 8 vCPUs (AMD EPYC).", "r²SCAN+rVV10 relaxation of a clean slab (80 atoms): 500 s on 16 vCPUs (AMD EPYC).", "search for sites and paths on the learned potential PET-MAD-S v1.6.0 (81 atoms): 671 s on 8 vCPUs (AMD EPYC).", "r²SCAN+rVV10 single points that steer the search in the DFT code, 3 runs (81 atoms): 185 to 283 s each on 16 vCPUs (AMD EPYC, Intel Xeon 6975P-C).", "search for sites and paths on the learned potential PET-MAD-S v1.6.0, corrected to the DFT points so far, 8 runs (81 atoms): 163 to 3,115 s each on 8 vCPUs (AMD EPYC, Intel Xeon).", "r²SCAN+rVV10 points that settle a minimum, and its search for lower states, in the DFT code, 3 runs (81 atoms): 597 to 1,148 s each on 16 vCPUs (AMD EPYC, Intel Xeon, Intel Xeon 6975P-C).", "r²SCAN+rVV10 points that settle a saddle, and its search for lower states, in the DFT code, 2 runs (81 atoms): 1,537 to 1,821 s each on 16 vCPUs (Intel Xeon).", "r²SCAN+rVV10 single point of a clean slab, with the search for lower states, in the DFT code (80 atoms): 779 s on 16 vCPUs (AMD EPYC).", "r²SCAN+rVV10 states of a free atom in the DFT code (1 atoms): 21 s on 8 vCPUs (AMD EPYC).", "PBEsol relaxation of a bulk metal in the DFT code (2 atoms): 8 s on 8 vCPUs (AMD EPYC).", "PBEsol relaxation of a clean slab, 2 runs (80 atoms): 33 to 263 s each on 16 vCPUs (AMD EPYC).", "PBEsol single point of a clean slab, with the search for lower states, in the DFT code (80 atoms): 450 s on 16 vCPUs (AMD EPYC).", "PBEsol states of a free atom in the DFT code (1 atoms): 10 s on 8 vCPUs (AMD EPYC).", "PBEsol points that settle a minimum, and its search for lower states, in the DFT code, 3 runs (81 atoms): 376 to 676 s each on 16 vCPUs (Intel Xeon, Intel Xeon 6975P-C).", "PBEsol points that settle a saddle, and its search for lower states, in the DFT code, 2 runs (81 atoms): 458 to 602 s each on 16 vCPUs (Intel Xeon, Intel Xeon 6975P-C).", "RPBE relaxation of a bulk metal in the DFT code (2 atoms): 8 s on 8 vCPUs (AMD EPYC).", "RPBE relaxation of a clean slab, 2 runs (80 atoms): 37 to 310 s each on 16 vCPUs (AMD EPYC).", "RPBE single point of a clean slab, with the search for lower states, in the DFT code (80 atoms): 459 s on 16 vCPUs (AMD EPYC).", "RPBE states of a free atom in the DFT code (1 atoms): 9 s on 8 vCPUs (AMD EPYC).", "RPBE points that settle a minimum, and its search for lower states, in the DFT code, 8 runs (81 atoms): 416 to 788 s each on 16 vCPUs (AMD EPYC, AMD EPYC 9755, Intel Xeon).", "RPBE points that settle a saddle, and its search for lower states, in the DFT code, 17 runs (81 atoms): 310 to 1,103 s each on 16 vCPUs (AMD EPYC, AMD EPYC 9755, Intel Xeon, Intel Xeon 6975P-C, Intel Xeon Platinum 8488C).", "RPBE single points that steer the search in the DFT code, 15 runs (81 atoms): 65 to 294 s each on 16 vCPUs (AMD EPYC, AMD EPYC 9755, Intel Xeon, Intel Xeon 6975P-C).", "search for sites and paths on the learned potential PET-MAD-S v1.6.0, corrected to the DFT points so far, 5 runs (81 atoms): 440 to 1,867 s each on 16 vCPUs (AMD EPYC, Intel Xeon)."]}